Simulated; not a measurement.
{"formula": "EuTe", "space_group": "Fm-3m", "property": "the optical frequencies, with the atoms that move in each", "method": {"name": "lattice dynamics at Γ, starting from the crystal as relaxed in HSE06+D3", "program": "our DFT code", "run_in": "HSE06+D3", "as_run": ["Our DFT code calculated the vibrations at Γ by perturbation theory in HSE06+D3, for the relaxed crystal, in its magnetic order."], "in_general": "The harmonic frequencies at the zone centre of the primitive cell are calculated in the ground state's own method and magnetic order, for a metal or an insulator. They leave out the longitudinal shift, anharmonicity and the rest of the zone, so they can't show that a crystal is stable. Against 15 or more crystals' measurements, r²SCAN's and HSE06's highest frequency was typically 2 or 3% off, more if soft. Our DFT code gives the force constants, or VASP the forces on displaced atoms, from which our own scripts take them. The scripts impose the crystal's symmetry and the acoustic sum rule, and find the modes."}, "structure": {"cell": {"a": 6.476}, "sites": [["Eu", "4a", 0, 0, 0], ["Te", "4b", 0.5, 0.5, 0.5]], "relaxed_in": "HSE06+D3", "starting_structure": "a measured one from the Crystallography Open Database"}, "values": {"lowest_optical_vibration_at_Γ_in_cm⁻¹": 117, "highest_vibration_at_Γ_without_the_longitudinal_shift_in_cm⁻¹": 117}, "notes_on_the_results": {"notes": ["Our DFT code calculated the vibrations at Γ by perturbation theory in HSE06+D3, for the relaxed crystal, in its magnetic order.", "Optical vibrations at Γ in cm⁻¹: 117 (×3). Its kinetic energy is 54% Te and 46% Eu.", "Each element's frequency in cm⁻¹, if one of its atoms moved in every primitive cell, all in step, with the other atoms held, as a root mean square over sites and directions: Eu 79 and Te 86. The root mean square of all the frequencies at Γ, with the three acoustic ones as zero, is 83 cm⁻¹."]}, "run_times": {"this_calculation": ["Our DFT code, HSE06+D3 DFPT Γ-point phonons with their ground state (2 atoms, 8×8×8 k-mesh, spin-polarised): 1.8 min on 32 vCPUs (AMD EPYC)."]}}